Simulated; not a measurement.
{"formula": "AgAuZn5", "space_group": "Imma", "property": "Bader charges", "method": {"name": "r²SCAN, with Bader's analysis of the density", "program": "our DFT code", "known_error": "In our tests on over 100 crystals, our DFT code's and VASP's mean charges of an element differed by 0.01 e in the median, and by about 0.3 e at most, in perchlorates, where our DFT code's match a calculation with all the electrons."}, "notes": ["Sites are numbered by element in the order of the structure's list, and are given only where an element's atoms differ by 0.05 e or more.", "A Bader charge is not an oxidation state: in a salt it's usually smaller, and in an alloy it also counts how the atoms share the space.", "Our own script averages the atoms' charges, and gives any maximum of the density on a bond between two like atoms of a non-metal or metalloid to those atoms.", "Electrons between the atoms, as in an electride, count as an atom's unless the density has a maximum there.", "The values leave out spin–orbit coupling."], "values": {"mean_charges_e": {"Ag": -0.21, "Au": -0.94, "Zn": 0.23}, "charges_of_unlike_sites_e": {"Zn1": 0.18, "Zn2": 0.31, "Zn3": 0.18}, "mean_basin_volumes_Å3": {"Ag": 19.6, "Au": 20.9, "Zn": 14.3}}, "structure": {"cell": {"a": 8.073, "b": 8.215, "c": 6.743}, "sites": [["Ag", "4e", 0, 0.25, 0.3123], ["Au", "4a", 0, 0, 0], ["Zn", "4e", 0, 0.25, 0.7], ["Zn", "8g", 0.25, 0.0073, 0.25], ["Zn", "8i", 0.2183, 0.25, 0.987]], "relaxed_in": "r²SCAN", "starting_structure": "a calculated one from the Alexandria database"}, "ground_state": {"method": "r²SCAN", "program": "our DFT code", "energy_above_hull_meV_per_atom": 37, "magnetic_order": "none"}, "run_times": {"this_property": ["Our DFT code, r²SCAN single point with Bader charges (14 atoms, 360 k-points): 13 s on 16 vCPUs (AMD EPYC)."]}}